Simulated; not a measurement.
{"material": "Pnma Ni₂Si(001) on Pm-3m Ti₃AlC(110)", "family": "joints between two conductors", "design": {"substrate": "Ti3AlC", "film": "Ni2Si", "fit": 1}, "method": "One abrupt interface between two stoichiometric slabs in vacuum, at 0 K, with the film strained to the substrate. Indices are on the axes of each space group's standard setting. Each crystal was relaxed beforehand in r²SCAN+rVV10 in VASP. The learned potential PET-MAD ranked its faces and endings, and with D3 chose the arrangement, and but for magnetic metals and some other magnets set the film's thinning and inner displacements and each slab's far face, which DFT holds as they are. r²SCAN+rVV10 in our DFT code (PAW, 480 eV, dipole correction) relaxed up to 6 Å on each side of the interface, and the same atoms of each slab alone, for up to three pairs of endings. The values are those of the pair with the highest work of separation less the cost of its two cuts, which is the potential's less what the bare slabs gain in DFT.", "check_against_measurements": {"summary": "The works were compared with published values for 30 pairs. The 6 pairs of solid elements, whose values rest on estimated surface energies, were 0.27 J/m² off (root mean square), but the 24 of a metal on a carbide, nitride or boride, mostly measured as liquid drops and then raised by 28% (the median by which the solid metals' calculated surface energies exceed their liquids' measured surface tensions), were 1.3 J/m² too high on average, and their differences hardly beat predicting none (1.15 against 1.26 J/m²). The work functions of 41 faces, nearly all of elements, were 0.31 eV off, and 0.11 eV too low on average. Works between other compounds, and the distance, are unchecked. About a fifth of the library was added after this comparison: most of its magnets, ordered alloys and semimetals, every crystal of over 24 atoms, and those with Pr, Nd or a noble gas.", "properties": {"work of separation": {"bar": "missed, with an error in a change of 1.18 J/m², against a bar of 0.45 and 1.44 for predicting no change", "least_change_taken_as_resolved": "1.45 J/m²"}, "contact potential": {"bar": "missed, with an error in a change of 0.41 eV, against a bar of 0.30 and 0.82 for predicting no change", "least_change_taken_as_resolved": "0.45 eV"}}}, "warnings": ["Nothing tests how far the two crystals would react in time, or whether this interface could be grown. Other faces, endings or oxygen contents can give very different values."], "caution": "Some of these results are doubtful; see the notes after them.", "substrate": {"formula": "Ti3AlC", "space_group": "Pm-3m", "lattice_lengths_A": [4.163, 4.163, 4.163], "face": "(110)", "cells_in_the_ending": 1, "outer_planes_before_relaxing": "Ti₂, TiAlC at 1.5 Å, Ti₂ at 2.9 Å", "on_the_relaxed_bare_face": "each element's outermost atom lies at a depth of 0.0 Å for Ti, 1.3 Å for Al and 1.3 Å for C", "bare_work_function_eV": 3.31}, "film": {"formula": "Ni2Si", "space_group": "Pnma", "lattice_lengths_A": [4.913, 3.698, 6.996], "face": "(001)", "cells_in_the_ending": 1, "outer_planes_before_relaxing": "Ni, Si at 0.4 Å, Ni at 1.0 Å, Ni at 1.6 Å", "on_the_relaxed_bare_face": "each element's outermost atom lies at a depth of 0.0 Å for Ni and 0.2 Å for Si", "note": "The lattice lengths are the unstrained crystal's, and the bare levels the strained film's.", "bare_work_function_eV": 4.5}, "fit": "4 cells of Ni₂Si(001) on 3 of Ti₃AlC(110), with [010] along [1-11], in 73.5 Å² and 156 atoms; the film is strained by +3.8% and −2.5% in the plane and +0.0% along its normal", "values": {"work_of_separation_J_per_m2": 4.82, "shortest_distance_across_A": 2.14, "contact_potential_eV": 1.19}, "standard_errors": {"work_of_separation_J_per_m2": 0.06, "contact_potential_eV": 0.17, "shortest_distance_across_A": 0.13}, "definitions": {"work_of_separation_J_per_m2": "The energy to part the interface into two relaxed slabs, with the film still strained.", "shortest_distance_across_A": "The shortest distance between an atom of the substrate and one of the film.", "contact_potential_eV": "The film's work function less the substrate's, on the bare faces that join.", "standard_errors": "Rough allowances for tied endings, a field in a slab, charge in r²SCAN's bands or a semimetal's gap on the k-mesh. They aren't statistical, and leave out the method's own error."}, "search": ["the learned potential PET-MAD, with D3's dispersion, relaxed 120 placings of 9 pairs of endings, and has a work of separation of 5.06 J/m² for this one", "Ti₃AlC ends, before relaxing and in one cell of its face, in Ti₂, TiAlC at 1.5 Å, Ti₂ at 2.9 Å", "Ni₂Si ends, before relaxing and in one cell of its face, in Ni, Si at 0.4 Å, Ni at 1.0 Å, Ni at 1.6 Å"], "other_endings": ["in the same DFT with Ni₂Si ending in Ni, Si at 0.6 Å, Ni at 1.0 Å, Ni at 1.9 Å, which ranks 0.03 J/m² behind: contact potential +1.53 eV and work of separation 4.71 J/m², with a bare work function of 4.84 eV for Ni₂Si and Ni–Ti nearest across (its joined cell's furthest atom, of Ti, moved 0.88 Å)", "in the same DFT with Ti₃AlC ending in Ti, TiAlC at 1.5 Å, Ti₂ at 2.9 Å (the cut goes through a plane of Ti₂, and leaves it partly filled, with Ti), which ranks 0.42 J/m² behind: contact potential +1.70 eV and work of separation 4.33 J/m², with a bare work function of 2.80 eV for Ti₃AlC and Ni–C nearest across (its joined cell's furthest atom, of Si, moved 2.21 Å; less sure, for a rearranged joined cell)", "another pair of endings ties with the first, in this ranking or in the potential's alone, so its values could have come first"], "bonding": "shortest distance across 2.14 Å (Ni–C, the film's atom first); contacts within 1.17 times their covalent radii and 0.7 Å of both atoms' shortest: Ni–C 1.4 per nm² at 2.14 Å, Ni–Al 4.1 per nm² at 2.25–2.73 Å, Ni–Ti 32.6 per nm² at 2.30–2.99 Å, Si–Ti 17.7 per nm² at 2.46–3.12 Å", "structure": {"cell_A": [[4.163, 5.887, 0.0], [-8.326, 5.887, 0.0], [0.0, 0.0, 38.4]], "symbols": "Ti Al C Ti Ti Ti Al C Ti Ti Ti Al C Ti Ti Ti Al C Ti Ti Ti Al C Ti Ti Ti Al C Ti Ti Ti Al C Ti Ti Ti Al C Ti Ti Ti Al C Ti Ti Ti Al C Ti Ti Ti Al C Ti Ti Ti Al C Ti Ti Ni Si Ni Ni Si Ni Ni Si Ni Ni Si Ni Ni Si Ni Ni Si Ni Ni Si Ni Ni Si Ni Ni Si Ni Ni Si Ni Ni Si Ni Ni Si Ni Ni Si Ni Ni Si Ni Ni Si Ni Ni Si Ni Ni Si Ni Ni Si Ni Ni Si Ni Ni Si Ni Ni Si Ni Ni Si Ni Ni Si Ni Ni Si Ni Ni Si Ni Ni Si Ni Ni Si Ni Ni Si Ni Ni Si Ni Ni Si Ni Ni Si Ni Ni Si Ni", "substrate_atoms": 60, "positions_from_the_learned_potential_A": [[-4.16, 8.83, 6.96], [-4.16, 5.89, 7.28], [-2.08, 8.83, 7.12], [-2.08, 7.32, 8.46], [-6.24, 4.45, 8.46], [-4.16, 5.88, 10.07], [-4.16, 8.83, 9.97], [-2.08, 5.89, 10.0], [-2.08, 10.3, 11.46], [-2.08, 7.36, 11.46], [-4.17, 8.81, 12.87], [-4.19, 5.88, 12.9], [-2.09, 8.84, 12.89], [-2.01, 7.33, 14.3], [-2.11, 10.27, 14.41], [-4.14, 5.98, 15.66], [-4.21, 8.8, 15.58], [-2.08, 5.85, 15.8], [-5.8, 4.65, 17.53], [-1.95, 7.31, 17.23], [-0.0, 2.94, 6.96], [-0.0, 0.0, 7.28], [-6.24, 8.83, 7.12], [-6.24, 7.32, 8.46], [2.08, 4.45, 8.46], [-4.16, 11.77, 10.07], [-0.0, 2.94, 9.97], [-6.24, 5.89, 10.0], [2.08, 4.41, 11.46], [-6.24, 7.36, 11.46], [0.0, 2.98, 12.91], [4.11, 5.9, 13.0], [2.07, 2.98, 12.96], [-6.33, 7.33, 14.35], [2.1, 4.46, 14.51], [-4.08, 11.66, 16.02], [0.08, 3.03, 15.92], [-6.2, 5.88, 15.87], [2.08, 4.56, 17.55], [-6.1, 7.49, 17.17], [-0.0, 8.83, 6.96], [-0.0, 5.89, 7.28], [-2.08, 2.94, 7.12], [2.08, 7.32, 8.46], [-2.08, 4.45, 8.46], [0.0, 5.88, 10.07], [-0.0, 8.83, 9.97], [2.08, 5.89, 10.0], [-2.08, 4.41, 11.46], [-2.08, 1.47, 11.46], [-4.16, 2.96, 12.86], [0.07, 5.91, 12.98], [-2.08, 2.9, 12.94], [-2.02, 1.6, 14.64], [-2.07, 4.45, 14.28], [-0.0, 5.8, 15.87], [-0.14, 8.83, 15.67], [2.13, 6.08, 16.19], [-2.38, 4.15, 17.01], [-0.93, 1.48, 18.03], [0.17, 1.53, 31.44], [-1.74, 2.88, 31.23], [-5.91, 8.04, 30.51], [0.29, 3.65, 30.09], [0.33, 1.42, 29.29], [-1.92, 3.01, 28.94], [-6.4, 8.38, 28.08], [-0.34, 4.1, 27.76], [-0.33, 1.88, 27.09], [-2.41, 3.35, 26.46], [1.72, 2.64, 25.84], [-0.16, 3.95, 25.48], [0.14, 1.54, 24.61], [-1.74, 2.85, 24.24], [-5.9, 8.02, 23.7], [0.3, 3.59, 22.89], [0.53, 1.2, 22.47], [-2.1, 3.1, 22.02], [-6.32, 8.26, 21.31], [-0.55, 4.26, 20.69], [-0.39, 2.0, 20.6], [-2.33, 3.17, 19.46], [1.23, 2.74, 19.21], [-0.29, 4.18, 18.3], [-3.99, 4.47, 31.44], [-5.9, 5.82, 31.23], [-1.75, 5.09, 30.51], [-3.88, 6.6, 30.09], [-3.83, 4.36, 29.29], [-6.08, 5.95, 28.94], [-2.24, 5.44, 28.08], [-4.51, 7.04, 27.76], [-4.49, 4.82, 27.09], [-6.57, 6.3, 26.46], [-2.44, 5.58, 25.84], [-4.32, 6.9, 25.48], [-4.02, 4.48, 24.61], [-5.9, 5.79, 24.24], [-1.76, 5.09, 23.64], [-3.87, 6.59, 23.03], [-3.95, 4.37, 22.34], [-6.0, 5.78, 21.94], [-2.39, 5.55, 21.26], [-4.43, 6.97, 20.72], [-4.44, 4.75, 19.96], [-6.46, 6.4, 19.54], [-2.21, 5.51, 19.08], [-4.13, 6.63, 18.39], [2.25, 4.47, 31.44], [0.34, 5.82, 31.23], [-3.83, 10.98, 30.51], [2.37, 6.6, 30.09], [2.41, 4.36, 29.29], [0.16, 5.95, 28.94], [-4.32, 11.33, 28.08], [1.74, 7.04, 27.76], [1.75, 4.82, 27.09], [-0.33, 6.3, 26.46], [3.81, 5.58, 25.84], [1.92, 6.9, 25.48], [2.23, 4.48, 24.61], [0.34, 5.79, 24.24], [-3.86, 10.95, 23.61], [2.42, 6.58, 22.89], [2.54, 4.27, 22.37], [0.07, 6.03, 21.98], [-4.33, 11.29, 21.0], [1.69, 7.06, 20.68], [1.64, 4.8, 20.26], [-0.12, 6.42, 19.35], [-3.99, 11.03, 18.67], [0.98, 7.46, 17.35], [-1.91, 7.41, 31.44], [-3.82, 8.77, 31.23], [0.33, 8.04, 30.51], [-1.79, 9.54, 30.09], [-1.75, 7.3, 29.29], [-4.0, 8.89, 28.94], [-0.16, 8.38, 28.08], [-2.43, 9.99, 27.76], [-2.41, 7.77, 27.09], [-4.49, 9.24, 26.46], [-0.36, 8.53, 25.84], [-2.24, 9.84, 25.48], [-1.94, 7.42, 24.61], [-3.82, 8.74, 24.24], [0.3, 8.03, 23.61], [-1.78, 9.5, 23.07], [-1.78, 7.38, 22.34], [-3.86, 8.88, 21.9], [-0.23, 8.41, 21.08], [-2.45, 10.01, 20.45], [-2.39, 7.8, 19.9], [-4.85, 9.03, 19.59], [-0.32, 8.65, 18.75], [-3.58, 9.02, 17.7]], "relaxed_positions_A": [[-4.16, 8.83, 6.96], [-4.16, 5.89, 7.28], [-2.08, 8.83, 7.12], [-2.08, 7.32, 8.46], [-6.24, 4.45, 8.46], [-4.16, 5.88, 10.07], [-4.16, 8.83, 9.97], [-2.08, 5.89, 10.0], [-2.08, 10.3, 11.46], [-2.08, 7.36, 11.46], [-4.16, 8.82, 12.85], [-4.18, 5.9, 12.91], [-2.08, 8.84, 12.9], [-2.01, 7.32, 14.31], [-2.09, 10.3, 14.39], [-4.15, 5.95, 15.72], [-4.16, 8.78, 15.57], [-2.08, 5.85, 15.83], [-5.88, 4.62, 17.57], [-2.01, 7.34, 17.27], [-0.0, 2.94, 6.96], [-0.0, 0.0, 7.28], [-6.24, 8.83, 7.12], [-6.24, 7.32, 8.46], [2.08, 4.45, 8.46], [-4.16, 11.77, 10.07], [-0.0, 2.94, 9.97], [-6.24, 5.89, 10.0], [2.08, 4.41, 11.46], [-6.24, 7.36, 11.46], [0.01, 2.99, 12.91], [4.12, 5.91, 12.98], [2.09, 2.99, 12.96], [-6.3, 7.34, 14.35], [2.09, 4.48, 14.52], [-4.09, 11.7, 16.04], [0.1, 3.01, 15.91], [-6.22, 5.86, 15.89], [2.05, 4.54, 17.54], [-6.1, 7.48, 17.2], [-0.0, 8.83, 6.96], [-0.0, 5.89, 7.28], [-2.08, 2.94, 7.12], [2.08, 7.32, 8.46], [-2.08, 4.45, 8.46], [0.0, 5.88, 10.07], [-0.0, 8.83, 9.97], [2.08, 5.89, 10.0], [-2.08, 4.41, 11.46], [-2.08, 1.47, 11.46], [-4.15, 2.97, 12.85], [0.07, 5.91, 12.96], [-2.06, 2.88, 12.95], [-2.04, 1.61, 14.65], [-2.08, 4.47, 14.28], [-0.0, 5.81, 15.88], [-0.14, 8.86, 15.68], [2.13, 6.09, 16.19], [-2.33, 4.15, 17.02], [-1.02, 1.51, 18.0], [0.18, 1.47, 31.48], [-1.74, 2.82, 31.27], [-5.91, 7.98, 30.55], [0.29, 3.59, 30.12], [0.33, 1.36, 29.33], [-1.92, 2.95, 28.98], [-6.4, 8.32, 28.12], [-0.34, 4.04, 27.8], [-0.33, 1.82, 27.12], [-2.41, 3.29, 26.5], [1.73, 2.58, 25.88], [-0.15, 3.9, 25.52], [0.15, 1.48, 24.64], [-1.73, 2.79, 24.28], [-5.89, 7.95, 23.75], [0.32, 3.54, 22.94], [0.49, 1.16, 22.49], [-2.06, 3.03, 22.06], [-6.36, 8.23, 21.34], [-0.53, 4.18, 20.73], [-0.4, 1.88, 20.55], [-2.36, 3.18, 19.52], [1.25, 2.73, 19.23], [-0.3, 4.16, 18.35], [-3.99, 4.41, 31.48], [-5.9, 5.76, 31.27], [-1.75, 5.03, 30.55], [-3.87, 6.54, 30.12], [-3.83, 4.3, 29.33], [-6.08, 5.89, 28.98], [-2.23, 5.38, 28.12], [-4.5, 6.98, 27.8], [-4.49, 4.77, 27.12], [-6.57, 6.24, 26.5], [-2.43, 5.53, 25.88], [-4.32, 6.84, 25.52], [-4.02, 4.42, 24.64], [-5.9, 5.73, 24.28], [-1.75, 5.03, 23.68], [-3.85, 6.52, 23.04], [-3.91, 4.3, 22.37], [-6.0, 5.74, 21.98], [-2.37, 5.49, 21.27], [-4.48, 6.96, 20.74], [-4.46, 4.74, 20.01], [-6.54, 6.38, 19.58], [-2.28, 5.49, 19.08], [-4.18, 6.65, 18.43], [2.26, 4.41, 31.48], [0.35, 5.76, 31.27], [-3.83, 10.92, 30.55], [2.37, 6.54, 30.12], [2.42, 4.3, 29.33], [0.16, 5.89, 28.98], [-4.32, 11.27, 28.12], [1.74, 6.98, 27.8], [1.75, 4.77, 27.12], [-0.33, 6.24, 26.5], [3.81, 5.53, 25.88], [1.93, 6.84, 25.52], [2.23, 4.42, 24.64], [0.35, 5.73, 24.28], [-3.84, 10.89, 23.68], [2.41, 6.49, 22.91], [2.55, 4.2, 22.41], [0.05, 5.97, 22.01], [-4.32, 11.22, 21.08], [1.63, 7.05, 20.71], [1.65, 4.79, 20.31], [-0.16, 6.4, 19.37], [-4.11, 11.08, 18.75], [0.94, 7.44, 17.35], [-1.91, 7.35, 31.48], [-3.82, 8.71, 31.27], [0.34, 7.98, 30.55], [-1.79, 9.48, 30.12], [-1.75, 7.24, 29.33], [-4.0, 8.83, 28.98], [-0.15, 8.32, 28.12], [-2.42, 9.93, 27.8], [-2.41, 7.71, 27.12], [-4.49, 9.18, 26.5], [-0.35, 8.47, 25.88], [-2.23, 9.78, 25.52], [-1.93, 7.37, 24.64], [-3.82, 8.68, 24.28], [0.32, 7.96, 23.67], [-1.75, 9.44, 23.08], [-1.78, 7.31, 22.37], [-3.85, 8.81, 21.96], [-0.26, 8.39, 21.1], [-2.47, 9.98, 20.47], [-2.42, 7.78, 19.95], [-4.83, 9.05, 19.67], [-0.34, 8.65, 18.76], [-3.67, 9.06, 17.75]], "largest_force_eV_per_A": 0.029}, "notes_on_the_results": {"warnings": ["The joined cell has rearranged, moving an atom of Ti in Ti₃AlC by 1.3 Å and an atom of Ni in Ni₂Si by 1.8 Å, and another search could end elsewhere."]}, "run_times": ["structure search with the learned potential PET-MAD and D3 (156 atoms): 650 s on 16 vCPUs (AMD EPYC).", "r²SCAN+rVV10 relaxation of a slab in our DFT code, 7 runs (60 to 156 atoms): 30 to 649 s each on 16 vCPUs (AMD EPYC, Intel Xeon).", "r²SCAN+rVV10 single point of a slab in our DFT code, 3 runs (156 atoms): 332 to 828 s each on 60 vCPUs (Intel Xeon).", "r²SCAN+rVV10 single point of a slab in our DFT code, 4 runs (60 to 96 atoms): 52 to 282 s each on 16 vCPUs (AMD EPYC, Intel Xeon)."]}